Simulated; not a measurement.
{"formula": "Cr8Mn", "space_group": "I4/mmm", "property": "magnetic ground state among collinear orders", "method": {"name": "r²SCAN", "program": "dft", "known_error": "On metals of V to Ni other than oxides and halides in our tests, it told rightly whether a magnet has a net moment or is an antiferromagnet in 82 of 96, made strong magnets' net moments 14% too large on average, and gave moments to 13 of 22 that have no magnetic order. Its competing phases and elements may have used any of our builds. Put on one zero, their energies agreed within 0.13 meV per atom in nine of ten, but about one magnetic run in fifty ended in another state."}, "notes": ["The moments are spins alone, and a site's is that within a sphere whose radius is about 0.4 of its atom's shortest bond.", "A label such as Cr1 counts that element's sites, in the structure's order.", "r²SCAN puts the magnetic metals Cr, Fe and Co too low in energy beside many of their compounds, so one that has been made can seem unstable, most of all where that element is among its competing phases.", "Plain r²SCAN's moments in the antiferromagnetic metals that we tested were about right where the measured ones are large, but 1 to 2 μB too high where those are about 2 μB or less. Plain r²SCAN also gives moments, small or large, to many metals that have no magnetic order.", "r²SCAN's large moments on Cr made several metals' volumes over 5% too large in our tests."], "caution": "Some of these results are doubtful; see the notes after them.", "structure": {"cell": {"a": 8.919, "c": 2.971}, "sites": [["Cr", "8h", 0.3325, 0.3325, 0], ["Cr", "8i", 0.3332, 0, 0], ["Mn", "2a", 0, 0, 0]], "relaxed_in": "r²SCAN", "starting_structure": "a calculated one from the Alexandria database"}, "values": {"magnetic_order": "antiferromagnetic", "kind_of_order_is_decided_in_this_method": true, "net_moment_μB_per_formula_unit": 0.0, "site_moments_μB": {"Cr1": [2.53, -2.53], "Cr2": [2.59, -2.59], "Mn": [3.43, -3.43]}, "list_of_orders": [{"order": "the ground state's order (spins opposed in all of the Cr1–Cr1 pairs at 2.56 Å, all of the Cr1–Cr2 pairs at 2.57 Å and all of the Cr1–Mn pairs at 2.58 Å)", "energy_meV_per_magnetic_atom": -369}, {"order": "spins opposed in all of the Cr1–Cr1 pairs at 2.56 Å, all of the Cr1–Cr2 pairs at 2.57 Å and none of the Cr1–Mn pairs at 2.58 Å", "energy_meV_per_magnetic_atom": -176}, {"order": "spins opposed in none of the Cr1–Cr1 pairs at 2.56 Å, all of the Cr1–Cr2 pairs at 2.57 Å and all of the Cr1–Mn pairs at 2.58 Å (1.8 to 2.2 μB on Cr)", "energy_meV_per_magnetic_atom": 0}]}, "ground_state": {"method": "r²SCAN", "program": "dft", "energy_above_hull_meV_per_atom": 18}, "notes_on_the_results": {"notes": ["By their coarse meshes of k-points, the list's energies can be several meV off.", "Spins are opposed in all of the Cr1–Cr1 pairs at 2.56 Å and in all of the Cr1–Cr2 pairs at 2.57 Å. The spins form alternating (001) layers, 1.5 Å apart.", "This is the lowest state found from 71 collinear starts. The list's distances and energies, per Cr or Mn atom, are from rougher runs with fewer k-points, on one structure close to the final one. With the two compared states relaxed and with the full k-points, this state lies 272 meV per Cr or Mn atom below the state without moments."]}}